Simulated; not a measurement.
{"formula": "K2Sb4O11", "space_group": "C2/m", "property": "spin–orbit splittings at the band edges", "method": {"name": "r²SCAN with spin–orbit coupling", "program": "dft", "known_error": "In our tests on 11 semiconductors with no atom heavier than tellurium, r²SCAN's split-off energies were typically 5% under the measured ones (in Carrier and Wei, arXiv:cond-mat/0403409), while its gaps are usually too narrow, and its spin splittings have had only one test against measurement (Sakano et al., arXiv:1205.3005)."}, "notes": ["The bands, and so the gap, were made self-consistent with spin–orbit coupling, with no atom moved.", "The crystal has an inversion, which with time reversal keeps every level twofold, so no band's spins are split.", "Coordinates of k are in the reciprocal axes of the conventional cell.", "The remaining notes are on the crystal's structure and ground state.", "The gap in r²SCAN is typically 20 to 30% too narrow, by our tests."], "values": {"r²SCAN_gap_without_the_coupling_eV": 2.84, "r²SCAN_gap_with_the_coupling_eV": 2.84, "valence_top_at": "near k = (0.97, 0.31, −0.5)", "conduction_bottom_at": "Γ", "valence_spin_splitting_meV": 0, "valence_spin_splitting_coefficient_α_eV_Å": 0, "conduction_spin_splitting_meV": 0, "conduction_spin_splitting_coefficient_α_eV_Å": 0}, "structure": {"cell": {"a": 19.522, "b": 7.572, "c": 7.194, "beta": 94.77}, "sites": [["K", "4i", 0.0132, 0, 0.2623], ["K", "4i", 0.2424, 0, 0.0042], ["Sb", "4i", 0.4244, 0, 0.3842], ["Sb", "4i", 0.4282, 0, 0.9033], ["Sb", "8j", 0.1746, 0.2424, 0.4343], ["O", "4g", 0, 0.3282, 0], ["O", "4i", 0.1615, 0, 0.3534], ["O", "4i", 0.3331, 0, 0.4922], ["O", "4i", 0.3821, 0, 0.1346], ["O", "4i", 0.4765, 0, 0.6557], ["O", "8j", 0.0877, 0.2446, 0.5671], ["O", "8j", 0.1297, 0.3037, 0.1878], ["O", "8j", 0.2355, 0.2116, 0.6674]], "relaxed_in": "r²SCAN", "starting_structure": "a calculated one from the Materials Project"}, "ground_state": {"method": "r²SCAN", "program": "dft", "energy_above_hull_meV_per_atom": 0, "magnetic_order": "none"}, "notes_on_the_results": {"notes": ["Without the coupling, neither edge is a threefold level that lies clear of the other bands, so no split-off energy is given."]}, "run_times": {"this_property": ["r²SCAN+SOC single point with band energies (34 atoms, 24 k-points, with a search for the band edges over many further k-points): 47 s on 16 vCPUs (AMD EPYC)."]}}